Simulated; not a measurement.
{"formula": "Y2RhAu", "space_group": "Amm2", "property": "Mössbauer parameters", "of": {"nucleus": "197Au"}, "method": {"name": "r²SCAN", "program": "dft", "known_error": "Those of linear gold(I) were 11 to 38% too small, and those of square-planar gold(III) up to 1.9 mm/s off, most of all where the measured one is near zero."}, "notes": ["Spin–orbit coupling is left out, which can move the gradients at and beside Au. In our tests it moved some heavy elements' by next to nothing, and Bi's in Bi₂Se₃ by over half.", "The line was fitted to shifts from −1.47 to +2.45 mm/s, so one outside that range may be further off."], "structure": {"cell": {"a": 4.508, "b": 3.786, "c": 10.51}, "sites": [["Y", "2a", 0, 0, 0], ["Y", "2b", 0.5, 0, 0.2794], ["Rh", "2a", 0, 0, 0.7325], ["Au", "2b", 0.5, 0, 0.5603]], "relaxed_in": "r²SCAN", "starting_structure": "a calculated one from the Alexandria database"}, "values": {"sites": {"Au": {"isomer_shift_mm_per_s": null, "quadrupole_splitting_mm_per_s": -2.07, "Vzz_1e21_V_per_m2": -18.3, "asymmetry": 0.65, "Vzz_axis": "along a"}}}, "ground_state": {"method": "r²SCAN", "program": "dft", "energy_above_hull_meV_per_atom": 22, "magnetic_order": "none"}, "notes_on_the_results": {"notes": ["The parameters are for atoms at rest. Velocities are for the γ ray of 77.3 keV. The splitting has the sign of eQVzz, for the ground level's tabulated quadrupole moment Q of +547 mb (Stone, IAEA, INDC(NDS)-0833, 2021).", "At Au the isomer shift comes out as +7.36 mm/s.", "By Löwdin's projections in the DFT code, Au's d orbitals hold 9.57 electrons, and dxy + dx²−y² − (dxz + dyz)/2 − dz² is +0.01, with z along the axis of Vzz. These counts move charge from anions to cations, so they compare only between sites with like neighbours, and to about 0.03 electron. A positive imbalance makes Vzz more positive, but uneven p orbitals, which aren't counted, often outweigh it.", "The isomer shift is against a source in Pt, from the density at the nucleus by a straight line that is fitted to the measured shifts of 12 sites. It misses those by nearly a fifth of their range, so the shift isn't given as a value."]}, "run_times": {"this_property": ["r²SCAN single point with electric field gradients (4 atoms, 11,340 k-points): 5.0 min on 4 vCPUs (Intel Xeon).", "r²SCAN single point with electric field gradients on a coarser k-mesh as a check (4 atoms, 4,374 k-points): 91 s on 4 vCPUs (Intel Xeon).", "r²SCAN single point (4 atoms, 2,352 k-points): 56 s on 4 vCPUs (AMD EPYC).", "Together these used 30 vCPU-minutes."]}}